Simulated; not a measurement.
{"formula": "In2AlP3", "space_group": "I-4m2", "property": "lattice thermal conductivity", "of": {"temperature_K": 300}, "method": {"name": "the phonons' Boltzmann equation with three-phonon, four-phonon and isotope scattering, and wave-like tunnelling between branches, on forces from r²SCAN", "program": "The DFT code, phono3py 4.13 and FourPhonon 1.3, with our own scripts for the force constants", "known_error": "In our test of r²SCAN near 300 K on 44 crystals that are bonded in three dimensions, it lay typically 13% above single crystals' measured values and 50% above polycrystals', and one in ten was off by a factor of 2."}, "notes": ["In and Al are ordered here on sites with like surroundings, over which a real sample may mix them at random. The conductivity is the ordered model's. Scattering by disorder is left out, so the disordered alloy's may be several times lower, above all where it mixes unlike masses.", "The conductivity is a mean over directions, for the perfect lattice as it is at 0 K, whether or not that survives to this temperature.", "The force constants were fitted to the forces in 156 randomly displaced supercells, with Born charges found by perturbation theory with r²SCAN.", "The strongest bonds set the cubic forces' share, which says little of a loosely held atom.", "The carriers' medians are weighted by the heat that each mode carries, and that of the free path needn't be the product of the other two. These medians follow whichever modes still carry the heat, so more scattering can raise them.", "Branches are counted from the lowest at each wavevector.", "The phonons' mesh has 1,734 wavevectors, and a listed mode's share of the heat is that of all its equivalent wavevectors together. The modes nearest Γ also stand for the longer waves that the mesh misses, so their shares, and those of the lowest frequencies, depend on the mesh.", "The grains' walls are taken to scatter every phonon. The values by axis within one grain have the bulk crystal's tunnelling.", "An element's sites are numbered in the order in which the structure lists them.", "Wavevectors q are in the reciprocal axes of the conventional cell.", "The remaining notes are on the crystal's structure and ground state.", "The gap in r²SCAN is typically 20 to 30% too narrow, by our tests."], "values": {"conductivity_W_per_m_K": 34, "conductivity_by_axis_W_per_m_K": {"a": 38, "b": 38, "c": 26}, "isotopically_pure_conductivity_W_per_m_K": 34, "conductivity_in_100_nm_grains_W_per_m_K": 9.8, "conductivity_by_axis_within_one_100_nm_grain_W_per_m_K": {"a": 12, "b": 12, "c": 4.7}, "frequency_below_which_heat_is_carried_in_100_nm_grains_cm-1": {"50%": 76, "90%": 184}, "percent_of_heat_by_the_lowest_three_branches_in_100_nm_grains": 48, "lattice_thermal_diffusivity_mm2_per_s": 22, "isochoric_heat_capacity_MJ_per_m3_K": 1.53, "heat_carriers": {"median_free_path_nm": 530, "median_speed_km_per_s": 2.8, "median_lifetime_ps": 180, "percent_of_heat_capacity_that_carries_half_the_heat": 0.75}, "frequency_below_which_heat_is_carried_cm-1": {"50%": 46, "90%": 133}, "percent_of_heat_by_frequency_cm-1": {"0 to 40": 42, "40 to 60": 28, "60 to 80": 13, "80 to 100": 4, "100 to 120": 1, "120 to 140": 5, "140 to 160": 2, "160 to 180": 2, "over 180": 4}, "percent_of_heat_by_branch": {"1": 30, "2": 27, "3": 23, "4": 4, "5": 4, "6": 4, "7 to 18": 9}, "modes_that_carry_the_most_heat": [{"branch": 3, "at": "q = (1/17, 0, 0)", "equivalent_wavevectors": 4, "frequency_cm-1": 28, "speed_km_per_s": 5.6, "lifetime_ps": 500, "percent_of_heat": 4.9}, {"branch": 3, "at": "q = (1/17, 0, 1/3)", "equivalent_wavevectors": 8, "frequency_cm-1": 46, "speed_km_per_s": 5.5, "lifetime_ps": 220, "percent_of_heat": 4.5}, {"branch": 2, "at": "q = (1/17, 0, 1/3)", "equivalent_wavevectors": 8, "frequency_cm-1": 23, "speed_km_per_s": 2.8, "lifetime_ps": 540, "percent_of_heat": 2.9}, {"branch": 1, "at": "q = (1/17, 0, 1/3)", "equivalent_wavevectors": 8, "frequency_cm-1": 22, "speed_km_per_s": 2.8, "lifetime_ps": 560, "percent_of_heat": 2.9}, {"branch": 1, "at": "q = (1/17, 1/17, 0)", "equivalent_wavevectors": 4, "frequency_cm-1": 22, "speed_km_per_s": 3.1, "lifetime_ps": 920, "percent_of_heat": 2.5}, {"branch": 3, "at": "q = (1/17, 1/17, 0)", "equivalent_wavevectors": 4, "frequency_cm-1": 36, "speed_km_per_s": 5.1, "lifetime_ps": 340, "percent_of_heat": 2.5}, {"branch": 2, "at": "q = (1/17, 1/17, 0)", "equivalent_wavevectors": 4, "frequency_cm-1": 23, "speed_km_per_s": 3.2, "lifetime_ps": 850, "percent_of_heat": 2.4}, {"branch": 3, "at": "q = (1/17, 1/17, 1/3)", "equivalent_wavevectors": 8, "frequency_cm-1": 51, "speed_km_per_s": 4.9, "lifetime_ps": 170, "percent_of_heat": 2.3}], "heat_capacity_weighted_anharmonic_linewidth_percent_of_frequency": 0.48, "cubic_forces_at_classical_thermal_displacements_percent_of_harmonic": 16, "four_phonon_percent_of_heat_carrying_phonons_scattering": 11, "tunnelling_percent_of_conductivity": 0}, "structure": {"cell": {"a": 4.067, "c": 17.308}, "sites": [["In", "4e", 0, 0, 0.3377], ["Al", "2a", 0, 0, 0], ["P", "2c", 0, 0.5, 0.25], ["P", "4f", 0, 0.5, 0.5737]], "relaxed_in": "r²SCAN", "starting_structure": "a calculated one, made by putting other elements into a structure from the Materials Project or the Crystallography Open Database and relaxing it with the learned potential PET-OMat"}, "ground_state": {"method": "r²SCAN", "program": "dft", "energy_above_hull_meV_per_atom": 15, "magnetic_order": "none"}, "notes_on_the_results": {"notes": ["The conductivity would be 13% higher without four-phonon scattering, and 2% lower in the relaxation-time approximation.", "Our own correction for the longest sound waves, which phono3py's mesh samples poorly, gives 14% of the conductivity.", "By the fitted force constants, the lowest optical mode at Γ is 68 cm⁻¹, moving the atoms mostly perpendicular to c, with 85% of its kinetic energy on In and 14% on P; and the lowest mode of the waves that double the cell, at the zone-boundary point q = (0, 0, 1), is 53 cm⁻¹, moving the atoms mostly perpendicular to c, with 82% of its kinetic energy on In and 17% on P (11% on P1).", "A separate calculation of its harmonic spectrum, by frozen waves, found no imaginary mode at its own wavevectors."]}, "run_times": {"this_property": ["Drawing of randomly displaced supercells: 1 s on 4 vCPUs (AMD EPYC).", "r²SCAN single point, 159 runs: from 5 s (24 atoms, 2×2×2 k-mesh) to 55 s (30 atoms, 2×2×2 k-mesh) on 4 vCPUs, summing to 35 min.", "r²SCAN single point (30 atoms, 3×3×3 k-mesh): 8 s on 16 vCPUs (AMD EPYC).", "r²SCAN DFPT permittivity and Born charges with their ground state (6 atoms, 100 k-points, 600-point k-mesh for the density and further k-points of its own for the field's response): 48 s on 4 vCPUs (Intel Xeon 6975P-C).", "phono3py and FourPhonon, phonon Boltzmann transport with three-phonon scattering and randomly sampled four-phonon processes, after a fit of force constants to given forces (6 atoms, 1,734 three-phonon q-points): 3.1 min on 16 vCPUs (Intel Xeon).", "Together these used 3.3 vCPU-hours."]}}